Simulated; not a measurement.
{"series": "Sharp joins with Ir2Si-terminated IrSi(101)", "what_changes": "the other conductor, and with it the match of the lattices", "about": "These values are gathered from the members' own records, and the series may have further members that aren't given here. A pair of members is compared in the methods that have both. The methods disagree on it if two put it in opposite orders, each by more than any stated margin, and it's otherwise too close to tell if one is within that margin. Signs are counted likewise. A percentage is null where the mean size is within the margin. Agreement between methods doesn't show that they're right.", "quantities": [{"quantity": "the specific resistance at 300 K, in fΩ m²", "methods_and_checks": [{"for": ["Cu(111)", "Ir(111)", "Mo(110)", "Rh(111)", "Ru(0001)", "W(110)"], "about": "Landauer transmission at zero bias between perfect leads, by plane-wave DFT, with every method on one structure. The value is 1/G − (1/G₁ + 1/G₂)/2, where G₁ and G₂ are the ballistic conductances of the two leads alone. This method missed its lab check. On sharp joins of 27 pairs of elemental metals, the main method differed from the resistances measured in cold, mostly sputtered multilayers by a factor of 1.8 on average, with 16 too high, and several off by over threefold. A magnet counted by a quarter of the sum of its two spins' resistances. Without the 4 pairs that mix most in those samples the mean factor was 1.6. Where two pairs' measurements differ by over 75%, it ordered them rightly 83% of the time. Through a layer of h-BN it was many orders of magnitude under the one measurement, whose transferred sheet may not have been in clean contact. We found no usable measurement for a conducting liner, a residue or a compound's join."}, {"for": ["Co(0001)"], "about": "Landauer transmission at zero bias between perfect leads, by plane-wave DFT, with every method on one structure. The value is 1/G − (1/G₁ + 1/G₂)/2, where G₁ and G₂ are the ballistic conductances of the two leads alone. In a magnet each spin's resistance is found alone, and the two are combined in parallel. This method missed its lab check. On sharp joins of 27 pairs of elemental metals, the main method differed from the resistances measured in cold, mostly sputtered multilayers by a factor of 1.8 on average, with 16 too high, and several off by over threefold. A magnet counted by a quarter of the sum of its two spins' resistances. Without the 4 pairs that mix most in those samples the mean factor was 1.6. Where two pairs' measurements differ by over 75%, it ordered them rightly 83% of the time. Through a layer of h-BN it was many orders of magnitude under the one measurement, whose transferred sheet may not have been in clean contact. We found no usable measurement for a conducting liner, a residue or a compound's join."}], "members": [{"member": "Cu(111)", "note": "10:2 cells of Cu:IrSi, with their closest rows 7° apart and strains of up to 2.2%.", "r²SCAN": 3.62, "PBEsol": 3.4, "LAK": 3.9, "PBEsol+SOC": 3.35}, {"member": "Co(0001)"}, {"member": "Ir(111)", "note": "12:3 cells of Ir:IrSi, with their closest rows 0° apart and strains of up to 1.8%. In r²SCAN, PBEsol, LAK and PBEsol+SOC: a crystal's potential in the slab strays from its bulk's by over 0.15 eV somewhere, so the slab may be too short. Other forms, in r²SCAN: 6.37 (0.01 J/m² higher).", "r²SCAN": 6.1, "PBEsol": 5.86, "LAK": 6.42, "PBEsol+SOC": 5.51}, {"member": "Mo(110)", "note": "15:4 cells of Mo:IrSi, with their closest rows 0° apart and strains of up to 2.7%. In r²SCAN, PBEsol, LAK and PBEsol+SOC: a crystal's potential in the slab strays from its bulk's by over 0.15 eV somewhere, so the slab may be too short. Other forms, in r²SCAN: 4.18 (0.00 J/m² higher).", "r²SCAN": 4.48, "PBEsol": 4.3, "LAK": 4.75, "PBEsol+SOC": 4.16}, {"member": "Rh(111)", "note": "12:3 cells of Rh:IrSi, with their closest rows 0° apart and strains of up to 2.4%. In r²SCAN, PBEsol, LAK and PBEsol+SOC: a crystal's potential in the slab strays from its bulk's by over 0.15 eV somewhere, so the slab may be too short. Other forms, in r²SCAN: 5.83 (0.01 J/m² higher).", "r²SCAN": 5.61, "PBEsol": 5.31, "LAK": 5.97, "PBEsol+SOC": 5.32}, {"member": "Ru(0001)", "note": "12:3 cells of Ru:IrSi, with their closest rows 0° apart and strains of up to 2.1%. In r²SCAN, PBEsol, LAK and PBEsol+SOC: a crystal's potential in the slab strays from its bulk's by over 0.15 eV somewhere, so the slab may be too short. Other forms, in r²SCAN: 5.09 (0.03 J/m² higher).", "r²SCAN": 5.39, "PBEsol": 5.14, "LAK": 5.61, "PBEsol+SOC": 5.19}, {"member": "W(110)", "note": "15:4 cells of W:IrSi, with their closest rows 0° apart and strains of up to 2.4%. In r²SCAN, PBEsol, LAK and PBEsol+SOC: a crystal's potential in the slab strays from its bulk's by over 0.15 eV somewhere, so the slab may be too short. Other forms, in r²SCAN: 4.37 (0.02 J/m² higher).", "r²SCAN": 4.97, "PBEsol": 4.74, "LAK": 5.3, "PBEsol+SOC": 4.8}]}, {"quantity": "the work of adhesion (the least, where several interfaces were parted), in J/m²", "methods_and_checks": ["Plane-wave DFT, at 0 K, with the other methods as single points. Works of adhesion missed our lab check, on 12 similar pairs, nearly all with Cu. Clean cells at 0 K differed from the measurements, most of which were made hot, by 99% of their size on average (10 too high)."], "members": [{"member": "Cu(111)", "note": "10:2 cells of Cu:IrSi, with their closest rows 7° apart and strains of up to 2.2%.", "r²SCAN": 2.92, "PBEsol": 3.12, "RPBE": 2.15}, {"member": "Co(0001)"}, {"member": "Ir(111)", "note": "12:3 cells of Ir:IrSi, with their closest rows 0° apart and strains of up to 1.8%.", "r²SCAN": 3.77, "PBEsol": 4.03, "RPBE": 3.03}, {"member": "Mo(110)", "note": "15:4 cells of Mo:IrSi, with their closest rows 0° apart and strains of up to 2.7%.", "r²SCAN": 4.08, "PBEsol": 4.38, "RPBE": 3.41}, {"member": "Rh(111)", "note": "12:3 cells of Rh:IrSi, with their closest rows 0° apart and strains of up to 2.4%.", "r²SCAN": 3.67, "PBEsol": 4.07, "RPBE": 3.0}, {"member": "Ru(0001)", "note": "12:3 cells of Ru:IrSi, with their closest rows 0° apart and strains of up to 2.1%.", "r²SCAN": 3.83, "PBEsol": 4.15, "RPBE": 3.13}, {"member": "W(110)", "note": "15:4 cells of W:IrSi, with their closest rows 0° apart and strains of up to 2.4%.", "r²SCAN": 4.29, "PBEsol": 4.55, "RPBE": 3.61}]}]}